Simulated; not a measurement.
{"formula": "Ca6Zn5Al", "space_group": "Cmmm", "property": "electric field gradients and quadrupole couplings", "method": {"name": "r²SCAN", "program": "dft", "known_error": "In our tests on 74 crystals, 83 quadrupole couplings of various elements lay typically 10% from the measured ones, and within 25% four times in five, though small ones can be far off."}, "notes": ["The gradients are for atoms at rest. Vzz is the tensor's principal value of largest size. A coupling is the size of eQVzz/h, for the isotope's tabulated quadrupole moment Q (Stone, IAEA, INDC(NDS)-0833, 2021). A site's number counts its element's sites in the structure's order."], "caution": "Some of these results are doubtful; see the notes after them.", "structure": {"cell": {"a": 5.145, "b": 15.514, "c": 7.413}, "sites": [["Ca", "4k", 0, 0, 0.2433], ["Ca", "8n", 0, 0.3316, 0.2482], ["Zn", "2b", 0.5, 0, 0], ["Zn", "4i", 0, 0.1675, 0], ["Zn", "4j", 0, 0.1584, 0.5], ["Al", "2c", 0.5, 0, 0.5]], "relaxed_in": "r²SCAN", "starting_structure": "a calculated one from the Alexandria database"}, "values": {"sites": {"Ca1": {"Vzz_1e21_V_per_m2": 0.35, "asymmetry": 0.2, "isotope": "43Ca", "quadrupole_coupling_size_MHz": 0.342, "highest_NQR_line_MHz": 0.073}, "Ca2": {"Vzz_1e21_V_per_m2": -0.74, "asymmetry": 0.47, "isotope": "43Ca", "quadrupole_coupling_size_MHz": 0.728, "highest_NQR_line_MHz": 0.152}, "Zn1": {"Vzz_1e21_V_per_m2": -0.64, "asymmetry": 0.24, "isotope": "67Zn", "quadrupole_coupling_size_MHz": 1.87, "highest_NQR_line_MHz": 0.556}, "Zn2": {"Vzz_1e21_V_per_m2": null}, "Zn3": {"Vzz_1e21_V_per_m2": -1.05, "asymmetry": 0.35, "isotope": "67Zn", "quadrupole_coupling_size_MHz": 3.1, "highest_NQR_line_MHz": 0.908}, "Al": {"Vzz_1e21_V_per_m2": -0.25, "asymmetry": 0.58, "Vzz_axis": "along c", "isotope": "27Al", "quadrupole_coupling_size_MHz": 0.879, "highest_NQR_line_MHz": 0.249}}}, "ground_state": {"method": "r²SCAN", "program": "dft", "energy_above_hull_meV_per_atom": 33, "magnetic_order": "none"}, "notes_on_the_results": {"notes": ["In 10²¹ V/m², Vzz comes out as −0.18 (asymmetry 0.85) at Zn2. That isn't given as a value, since it changes much with the k-points.", "At Al, a coarser mesh of k-points changes the gradient by 15%.", "By Löwdin's projections, Al's p orbital along the axis of Vzz holds 0.98 electrons, and the two across it 0.99 each on average. These counts move charge from anions to cations, so they compare only between sites with like neighbours, and to about 0.03 electron. In our tests an imbalance of under 0.2 electron followed the gradient poorly.", "At Ca1, Ca2, Zn1 and Zn3, a coarser mesh of k-points may change the gradient by up to a quarter, or by 0.04 × 10²¹ V/m² where it is small.", "Where the asymmetry is near 1, Vzz's sign and axis say little."]}, "run_times": {"this_property": ["r²SCAN single point with electric field gradients, 2 runs (12 atoms): 9 s (320 k-points) and 14 s (648 k-points) on 16 vCPUs (AMD EPYC).", "r²SCAN single point (12 atoms, 320 k-points): 14 s on 16 vCPUs (AMD EPYC).", "Together these used 9.9 vCPU-minutes."]}}